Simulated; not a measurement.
{"formula": "YAu3", "space_group": "Pmmn", "property": "a calculation that gave no result", "of": "relaxed structure and ground state", "method": {"name": "HSE06", "program": "VASP 6.6.1", "in_general": "The crystal is relaxed with density functional theory in VASP, a plane-wave PAW code, using HSE06, a hybrid functional with a quarter of exact exchange at short range, with spin. DFT starts from a learned potential's guess (PET-MAD or PET-OMat) where that lies near the starting structure, and from the starting structure too where the guess goes far. A few collinear magnetic orders are tried wherever a moment survives, and the relaxation keeps the starting symmetry unless such an order lowers it. All this is at 0 K, for perfectly ordered crystals, without zero-point energy, spin–orbit coupling, a Hubbard U or long-range dispersion forces. VASP gives the energies, forces and stresses, and our own optimiser moves the atoms and the cell, with the stress corrected for the finite cutoff."}, "notes": ["Its times may leave out other runs that it had begun."], "structure": {"relaxed_in": null, "starting_structure": "a calculated one from the Materials Project", "before_relaxation": {"space_group": "Pmmn", "origin_choice": 2, "cell": {"a": 5, "b": 6.228, "c": 5.103}, "sites": [["Y", "2a", 0.25, 0.25, 0.1555], ["Au", "2b", 0.25, 0.75, 0.1691], ["Au", "4e", 0.25, 0.5077, 0.6614]]}}, "notes_on_the_results": {"notes": ["The cell is over our size limit for HSE06 in VASP, which counts its volume, electrons and k-points."]}, "run_times": {"this_calculation": ["VASP, r²SCAN single point, 3 runs (8 atoms, light settings): from 2.6 min (150 k-points) to 7.3 min (150 k-points, spin-polarised) on 4 vCPUs (AMD EPYC), summing to 13 min.", "VASP, r²SCAN single point (8 atoms, 300 k-points): 2.9 min on 16 vCPUs (Intel Xeon).", "The learned potential PET-OMat, finite-difference Hessian to precondition DFT's relaxation, 2 runs (8 atoms): 8 to 9 s each on 4 vCPUs (AMD EPYC).", "VASP, r²SCAN relaxation, 2 runs (8 atoms): 4.2 min (120 k-points, 4 steps) and 6.8 min (300 k-points, 3 steps) on 16 vCPUs (Intel Xeon).", "Together these used 4.5 vCPU-hours."]}}